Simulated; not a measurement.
{"formula": "KNiRuCl6", "space_group": "P312", "property": "refractive index and optical absorption", "method": {"name": "r²SCAN+U+rVV10 by independent particles, moved to HSE06's gap, without excitons, local fields, phonons or spin–orbit coupling", "program": "dft", "known_error": "We have no test on magnets, and in our tests on 54 other crystals with direct gaps over 1.2 eV, it missed the refractive index measured below the gap by 3% on average."}, "notes": ["The onsets share the error of HSE06's gap. In our tests on 44 magnetic insulators of 3d metals, HSE06 missed the measured gap, mostly an edge of absorption, by 0.7 eV on average, and was usually too wide.", "The remaining notes are on the crystal's structure and ground state.", "r²SCAN+U+rVV10 can choose the wrong magnetic order, or give one to a crystal that really has none."], "caution": "Some of these results are doubtful; see the notes after them.", "values": {"refractive_index_at_long_wavelengths": 1.87, "electronic_permittivity": 3.5, "refractive_index_at_589_nm": 1.97, "refractive_index_at_589_nm_by_polarisation": {"across c": 2.02, "along c": 1.87}, "birefringence_at_long_wavelengths": 0.101, "birefringence_at_589_nm": 0.181, "abbe_number": null, "onset_of_direct_absorption_at_1_per_μm_eV": 2.21, "onset_above_band_gap_eV": 0.1, "onset_of_direct_absorption_at_10_per_μm_eV": 3.78, "direct_absorption_at_589_nm_per_μm": 0, "efficiency_of_an_ideal_solar_cell_0.5_μm_thick_by_direct_absorption_percent": 10.4}, "structure": {"cell": {"a": 6.164, "c": 6.889}, "sites": [["K", "1a", 0, 0, 0], ["Ni", "1d", "1/3", "2/3", 0.5], ["Ru", "1f", "2/3", "1/3", 0.5], ["Cl", "6l", 0.3673, 0.0048, 0.3038]], "relaxed_in": "r²SCAN+U+rVV10 (U = 2.4 eV on Ni)", "starting_structure": "a calculated one from the Alexandria database"}, "ground_state": {"method": "r²SCAN+U+rVV10", "program": "dft", "energy_above_hull_meV_per_atom": 35, "magnetic_order": "antiferromagnetic"}, "notes_on_the_results": {"notes": ["Every transition is moved up by 1.47 eV, which makes the least direct gap 2.11 eV, as in HSE06. That is also its band gap.", "The transition across r²SCAN+U+rVV10's least direct gap is forbidden or nearly so: its Kane energy 2|p|²/m is under 0.01 eV. No transition at that point up to 3.0 eV higher has a mean Kane energy of 1 eV.", "Some polarisation reaches 1 per μm at 2.20 eV, and at 2.50 eV all of them do, a spread of 0.31 eV. By axis, it is first reached at 2.20 eV across c and 2.50 eV along c. In between, the strongest absorption falls back to 0.15 per μm, at 2.38 eV.", "Up to 9 eV, the mean ε₂, smoothed by 0.1 eV, has 5 peaks, of which the lowest in energy and the most prominent are 0.66 at 2.6 eV, 1.1 at 4.2 eV, 4.7 at 6.7 eV and 2.2 at 8.4 eV.", "The mean index rises by 0.0714 from 656 to 486 nm, for an Abbe number of 13.7, which doesn't count, since the crystal absorbs at or near those wavelengths.", "Sunlight (AM1.5G) offers 12.3 mA/cm² above the band gap of 2.11 eV, of which a film 500 nm thick on a mirror, with no reflection at its front, absorbs 6.3. With only the radiative loss of a perfect absorber with that gap, a film's efficiency would be 10.4%. That is as uncertain as the absorption near the edge.", "The shift exceeds the gap that it corrects, so the strength of the absorption near the edge is uncertain. Where that absorption is strong, the index is uncertain too, even at long wavelengths. In a magnet one shift for all transitions is crude, and those within an ion's own shell, which colour many such crystals, are missing. Its magnetic order, with its orbitals, has less symmetry than the given structure, and so adds to any difference between polarisations. Domains, or warmth, would average that part out.", "The order of its spins splits polarisations that the given structure makes alike, so the spread of the onsets is unsure, and the birefringence may owe something to that order.", "The remaining notes are on the crystal's structure and ground state.", "In its magnetic order, a distortion strains the crystal by up to 0.6% and shifts atoms by up to 0.03 Å, which is averaged out in the structure that is given.", "The crystal has moments on Ru, which has no U, and in our tests on such compounds the gap in r²SCAN+U+rVV10 was typically a third of HSE06's.", "The ground state leaves out spin–orbit coupling, which is strong on Ru, and can change or remove the moments, and with them the order and any gap."]}, "run_times": {"this_property": ["HSE06 single point with band energies (18 atoms, 24 k-points, bands at 4 k-points, spin-polarised): 4.1 min on 16 vCPUs (Intel Xeon).", "r²SCAN+U+rVV10 single point with independent-particle optics (18 atoms, 96 k-points, 188 bands, k·p interpolation between the k-points, spin-polarised): 2.7 min on 16 vCPUs (Intel Xeon).", "r²SCAN+U+rVV10 single point with independent-particle optics (18 atoms, 96 k-points, 1 k-point for the optics, 47 empty bands, spin-polarised): 2.9 min on 16 vCPUs (Intel Xeon).", "Together these used 2.6 vCPU-hours."]}}